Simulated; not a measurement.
{"title": "N in place of Si, by its depth in Si(001)-2×1, with its top layer of Ge", "sort": "surface segregation", "process": "epitaxy on Si from the vapour, or its doping, pretreatment or contamination", "equation": "N (deep) + Si (shallow) → N (shallow) + Si (deep)", "surface": "Si(001)-2×1, with its top layer of Ge: rows of dimers, eight to a cell. It is clean.", "series": [{"series": "surface segregation, as the dopant changes (crystal: Si; face: (001)-2×1; cover: none; top layers: with its top layer of Ge; where the dopant replaces only Si, whose outermost layer is the buried second one)", "what_changes": "the dopant", "here": "N"}, {"series": "surface segregation, as the top layers change (dopant: N; crystal: Si; face: (001)-2×1; cover: none)", "what_changes": "the top layers", "here": "with its top layer of Ge, where the dopant replaces only Si, whose outermost layer is the buried second one"}], "method": {"slab": "The slab has 14 atomic layers, and was built at the bulk's r²SCAN+rVV10 lattice constants. Its lowest two layers are held, as is the underside's ending of H. The top's reconstruction and cover were chosen, and weren't tested against others. The dopant was relaxed from the lattice's sites, and from those with four neighbours in the lattice also with one bond stretched. No other form, such as an interstitial, was searched for. For this record DFT relaxed all but the 64 held atoms of the slab's 256 (Ge₁₆Si₂₀₇NH₃₂), in a periodic cell of 15.37 by 15.37 Å at 90° (2.36 nm²) that is 32.5 Å high.", "dft": "Plane-wave PAW DFT in our DFT code, with a cutoff of 510 eV (around which the plane waves fade out), the single k-point (0.25, 0.25), Gaussian smearing of 0.02 eV and a dipole correction. Structures were converged on r²SCAN+rVV10's own forces, to 0.03 eV/Å unless a doubt says otherwise, by our optimiser, in which a learned potential only chooses the next point. Each energy is then a single point with a search for lower electronic states, magnetic ones included. The values in HSE06-D3(BJ), rev-vdW-DF2 and RPBE are such single points on r²SCAN+rVV10's structures, and not those methods' own minima or saddles. RPBE has no dispersion term, so can put a state that dispersion binds, as it does a large adsorbed molecule, far too high. The values on a finer k-mesh are single points on the same structures.", "search": "Each slab was relaxed by DFT from the built lattice, with no search for rebuilt forms, so a lower form may exist.", "warnings": "The optimiser's points go through the program's interface for dynamics, which can warn of a trajectory's energy whenever the search jumps to an unrelated structure. A real change of electronic state at a given structure shows against its single point, and is then listed as a doubt."}, "known_errors": ["This sort of step missed our check against measurements. Against 6 measured segregation enthalpies on Si(001) and Ge(001), r²SCAN+rVV10 was off by 0.29 eV on average (53% of their mean size), and too low in 4. On the same structures the error was 0.30 eV (53%) in HSE06-D3(BJ), 0.26 eV (47%) in rev-vdW-DF2, 0.28 eV (51%) in RPBE. Of 9 differences over 0.3 eV between those cases, r²SCAN+rVV10 had the right sign in 8, and was off by 0.39 eV (72%) on average. The references are all one laboratory's, from growth that may not have reached equilibrium, and no compound was checked.", "On our structures, mostly of non-metals, VASP's single points repeated 133 of r²SCAN+rVV10's barriers to 0.008 eV on average (1% of their mean size), and 159 reaction energies to 0.012 eV (1%). A finer k-mesh moved such values by under 0.01 eV on average (under 1%), and by 0.17 eV at most.", "Segregation energies can depend more on the k-mesh than that average, where the dopant gives a carrier. A dopant can also give its carrier to the surface's own states, and its energy then needn't have levelled off by the deep reference's layer.", "Energies are electronic ones, extrapolated to no smearing, with no zero-point, thermal or entropy terms and no spin–orbit coupling. They hold for this slab and coverage, and the slab's size wasn't varied for this case."], "doubts": ["Some of these results are doubtful; see the notes after them."], "values": [{"quantity": "segregation energy to the second atomic layer", "definition": "The neutral slab's energy with the N atom there, less that with it in the ninth atomic layer, so it's negative where the shallower site is favoured. There is one N atom to 236 Å² of the face, so neither state is the dilute bulk's. A state whose carrier was spread out was also relaxed from the structure and moments of one in which it's trapped.", "eV": {"r²SCAN+rVV10": -1.02, "HSE06-D3(BJ)": -0.98, "rev-vdW-DF2": -1.13, "RPBE": -1.06, "r²SCAN+rVV10 on a finer k-mesh": -1.02}, "agreement": "The slab's 3 methods with dispersion agree on the sign, and span 0.15 eV, or 15% of r²SCAN+rVV10's value. RPBE, without dispersion, has the same sign as r²SCAN+rVV10."}, {"quantity": "segregation energy to the third atomic layer (between the dimer rows)", "definition": "As for the value before, at this site.", "eV": {"r²SCAN+rVV10": -0.03, "HSE06-D3(BJ)": 0.01, "rev-vdW-DF2": -0.13, "RPBE": -0.15, "r²SCAN+rVV10 on a finer k-mesh": -0.04}, "agreement": "The slab's 3 methods with dispersion lie on both sides of zero, and span 0.14 eV."}, {"quantity": "segregation energy to the third atomic layer (under a dimer row)", "definition": "As for the value before, at this site.", "eV": {"r²SCAN+rVV10": -1.18, "HSE06-D3(BJ)": -1.1, "rev-vdW-DF2": -1.21, "RPBE": -1.1, "r²SCAN+rVV10 on a finer k-mesh": -1.24}, "agreement": "The slab's 3 methods with dispersion agree on the sign, and span 0.11 eV, or 9% of r²SCAN+rVV10's value. RPBE, without dispersion, has the same sign as r²SCAN+rVV10."}, {"quantity": "segregation energy to the fourth atomic layer (between the dimer rows)", "definition": "As for the value before, at this site.", "eV": {"r²SCAN+rVV10": -0.08, "HSE06-D3(BJ)": -0.02, "rev-vdW-DF2": -0.14, "RPBE": -0.16, "r²SCAN+rVV10 on a finer k-mesh": -0.09}, "agreement": "The slab's 3 methods with dispersion agree on the sign, and span 0.12 eV. RPBE, without dispersion, has the same sign as r²SCAN+rVV10."}, {"quantity": "segregation energy to the fourth atomic layer (under a dimer row)", "definition": "As for the value before, at this site.", "eV": {"r²SCAN+rVV10": -1.31, "HSE06-D3(BJ)": -1.06, "rev-vdW-DF2": -1.09, "RPBE": -1.11, "r²SCAN+rVV10 on a finer k-mesh": -1.31}, "agreement": "The slab's 3 methods with dispersion agree on the sign, and span 0.25 eV, or 19% of r²SCAN+rVV10's value. RPBE, without dispersion, has the same sign as r²SCAN+rVV10."}, {"quantity": "segregation energy to the sixth atomic layer", "definition": "As for the value before, at this site.", "eV": {"r²SCAN+rVV10": -0.05, "HSE06-D3(BJ)": -0.04, "rev-vdW-DF2": -0.06, "RPBE": -0.05, "r²SCAN+rVV10 on a finer k-mesh": -0.05}, "agreement": "The slab's 3 methods with dispersion agree on the sign, and span 0.02 eV. RPBE, without dispersion, has the same sign as r²SCAN+rVV10."}], "notes": ["HSE06-D3(BJ)'s values are less sure, since the program warned of the state “N in the second atomic layer” and the state “N in the third atomic layer (under a dimer row)” (dispersion reference change, gap may close)."], "states": {"about": "All of these are r²SCAN+rVV10's, unless a key names another method. An atom's number is its place in the cell, and a bonded neighbour is any atom within about 1.3 times the sum of the covalent radii, which at a saddle can be a mere contact. Bader's charges are left out where their basins were doubtful, and on a slab with covalent bonds between like atoms, where their signs can mislead. Löwdin's are on another scale, and are too positive by the electrons that their orbitals miss, as their mean shows. Atoms' moments are Hirshfeld's. A slab's gap and edges are those of the whole thin slab at its k-points, surface states and underside included, so they aren't the material's own. Those points omit Γ, so they can overstate even the slab's gap, and serve only to compare states. The dipole is the whole cell's, and is positive where its positive end is on top.", "each": [{"state": "N in the second atomic layer", "formula": "Ge₁₆Si₂₀₇NH₃₂", "forms_relaxed_by_dft": 6, "bonded_neighbours_Å": {"N23": "Si39 1.81, Si38 1.84, Ge7 2.17, Ge11 2.27"}, "loewdin_charges_e": {"N23": -0.78, "mean of all atoms": 0.04}, "moments_muB": {"cell": 1.0, "Ge12": 0.45}, "gap_eV": {"r²SCAN+rVV10": 0.54, "HSE06-D3(BJ)": 0.82}, "band_edges_from_the_vacuum_eV": {"r²SCAN+rVV10": {"highest_filled": -5.03, "lowest_empty": -4.49}, "HSE06-D3(BJ)": {"highest_filled": -5.07, "lowest_empty": -4.25}}, "dipole_e_Å": -0.04, "positions_Å": "Ge7 7.94 4.32 24.44; Ge11 7.91 7.33 24.45; N23 7.76 5.76 22.82; Si38 6.11 5.77 22.02; Si39 9.30 5.74 21.86"}, {"state": "N in the third atomic layer (between the dimer rows)", "formula": "Ge₁₆Si₂₀₇NH₃₂", "forms_relaxed_by_dft": 3, "bonded_neighbours_Å": {"N38": "Si22 1.82, Si58 1.83, Si54 1.84"}, "loewdin_charges_e": {"N38": -0.86, "mean of all atoms": 0.04}, "moments_muB": {"cell": 1.0, "Si23": 0.41, "Ge8": 0.12}, "gap_eV": {"r²SCAN+rVV10": 0.63, "HSE06-D3(BJ)": 0.95}, "band_edges_from_the_vacuum_eV": {"r²SCAN+rVV10": {"highest_filled": -5.14, "lowest_empty": -4.5}, "HSE06-D3(BJ)": {"highest_filled": -5.22, "lowest_empty": -4.27}}, "dipole_e_Å": -0.08, "positions_Å": "Si22 4.01 5.84 22.74; N38 5.35 5.78 21.52; Si54 5.66 4.16 20.71; Si58 5.68 7.37 20.68"}, {"state": "N in the third atomic layer (under a dimer row)", "formula": "Ge₁₆Si₂₀₇NH₃₂", "forms_relaxed_by_dft": 4, "bonded_neighbours_Å": {"N39": "Si55 1.92, Si59 1.92, Si24 1.99, Si23 1.99"}, "loewdin_charges_e": {"N39": -0.78, "mean of all atoms": 0.04}, "moments_muB": {"cell": 1.0, "Ge7": 0.11, "Ge12": 0.11}, "gap_eV": {"r²SCAN+rVV10": 0.22, "HSE06-D3(BJ)": 0.39}, "band_edges_from_the_vacuum_eV": {"r²SCAN+rVV10": {"highest_filled": -4.73, "lowest_empty": -4.52}, "HSE06-D3(BJ)": {"highest_filled": -4.67, "lowest_empty": -4.28}}, "dipole_e_Å": -0.19, "positions_Å": "Si23 8.07 5.81 22.81; Si24 11.14 5.72 22.81; N39 9.61 5.77 21.55; Si55 9.60 4.11 20.58; Si59 9.62 7.42 20.58"}, {"state": "N in the fourth atomic layer (between the dimer rows)", "formula": "Ge₁₆Si₂₀₇NH₃₂", "forms_relaxed_by_dft": 3, "bonded_neighbours_Å": {"N58": "Si42 1.83, Si75 1.83, Si74 1.83"}, "loewdin_charges_e": {"N58": -0.87, "mean of all atoms": 0.04}, "moments_muB": {"cell": 1.0, "Si38": 0.45}, "gap_eV": {"r²SCAN+rVV10": 0.55, "HSE06-D3(BJ)": 0.87}, "band_edges_from_the_vacuum_eV": {"r²SCAN+rVV10": {"highest_filled": -5.0, "lowest_empty": -4.45}, "HSE06-D3(BJ)": {"highest_filled": -5.07, "lowest_empty": -4.2}}, "dipole_e_Å": -0.1, "positions_Å": "Si42 5.76 9.29 21.55; N58 5.77 8.08 20.17; Si74 4.20 7.79 19.26; Si75 7.34 7.78 19.27"}, {"state": "N in the fourth atomic layer (under a dimer row)", "formula": "Ge₁₆Si₂₀₇NH₃₂", "forms_relaxed_by_dft": 3, "bonded_neighbours_Å": {"N59": "Si39 1.81, Si75 1.82, Si76 1.83"}, "loewdin_charges_e": {"N59": -0.88, "mean of all atoms": 0.04}, "moments_muB": {"cell": 1.0, "Ge11": 0.5}, "gap_eV": {"r²SCAN+rVV10": 0.55, "HSE06-D3(BJ)": 0.83}, "band_edges_from_the_vacuum_eV": {"r²SCAN+rVV10": {"highest_filled": -5.03, "lowest_empty": -4.49}, "HSE06-D3(BJ)": {"highest_filled": -5.07, "lowest_empty": -4.24}}, "dipole_e_Å": -0.11, "positions_Å": "Si39 9.61 6.08 21.40; N59 9.60 7.36 20.12; Si75 8.00 7.62 19.30; Si76 11.22 7.61 19.31"}, {"state": "N in the sixth atomic layer", "formula": "Ge₁₆Si₂₀₇NH₃₂", "forms_relaxed_by_dft": 3, "bonded_neighbours_Å": {"N87": "Si71 1.84, Si102 1.84, Si103 1.85"}, "loewdin_charges_e": {"N87": -0.86, "mean of all atoms": 0.04}, "moments_muB": {"cell": 1.0, "Si75": 0.43}, "gap_eV": {"r²SCAN+rVV10": 0.54, "HSE06-D3(BJ)": 0.85}, "band_edges_from_the_vacuum_eV": {"r²SCAN+rVV10": {"highest_filled": -5.01, "lowest_empty": -4.47}, "HSE06-D3(BJ)": {"highest_filled": -5.06, "lowest_empty": -4.21}}, "dipole_e_Å": -0.09, "positions_Å": "Si71 7.65 4.11 18.82; N87 7.68 5.35 17.47; Si102 6.10 5.66 16.57; Si103 9.28 5.66 16.61"}, {"state": "N in the ninth atomic layer", "formula": "Ge₁₆Si₂₀₇NH₃₂", "forms_relaxed_by_dft": 3, "bonded_neighbours_Å": {"N139": "Si122 1.84, Si155 1.84, Si151 1.84"}, "loewdin_charges_e": {"N139": -0.86, "mean of all atoms": 0.04}, "moments_muB": {"cell": 1.0, "Si123": 0.46}, "gap_eV": {"r²SCAN+rVV10": 0.54, "HSE06-D3(BJ)": 0.87}, "band_edges_from_the_vacuum_eV": {"r²SCAN+rVV10": {"highest_filled": -5.02, "lowest_empty": -4.48}, "HSE06-D3(BJ)": {"highest_filled": -5.09, "lowest_empty": -4.22}}, "dipole_e_Å": -0.07, "positions_Å": "Si122 6.02 7.69 14.73; N139 7.27 7.69 13.38; Si151 7.59 6.09 12.51; Si155 7.59 9.28 12.51"}]}, "notes_on_the_results": {"doubts": ["As DFT relaxed the state “N in the fourth atomic layer (under a dimer row)”, Ge15–Si43 formed.", "The slab is bonded otherwise in the state “N in the second atomic layer” than in “N in the ninth atomic layer” (Si123–Si139 formed), so the energy between them includes that rebuilding.", "The slab is bonded otherwise in the state “N in the third atomic layer (between the dimer rows)” than in “N in the ninth atomic layer” (Si123–Si139 formed, and Si23–N38 parted), so the energy between them includes that rebuilding.", "The slab is bonded otherwise in the state “N in the third atomic layer (under a dimer row)” than in “N in the ninth atomic layer” (Si123–Si139 formed), so the energy between them includes that rebuilding.", "The slab is bonded otherwise in the state “N in the fourth atomic layer (between the dimer rows)” than in “N in the ninth atomic layer” (Si123–Si139 formed, and Si38–N58 parted), so the energy between them includes that rebuilding.", "The slab is bonded otherwise in the state “N in the fourth atomic layer (under a dimer row)” than in “N in the ninth atomic layer” (Ge15–Si43 and Si123–Si139 formed, and Si43–N59 parted), so the energy between them includes that rebuilding.", "The slab is bonded otherwise in the state “N in the sixth atomic layer” than in “N in the ninth atomic layer” (Si123–Si139 formed, and Si75–N87 parted), so the energy between them includes that rebuilding."]}, "run_times": ["a run of our DFT code that needed more memory, 25 runs (256 atoms): 352 to 2,765 s each on 16 vCPUs (AMD EPYC, Intel Xeon).", "r²SCAN+rVV10 relaxation in our DFT code, with the learned potential PET-MAD choosing the steps, 25 runs (256 atoms): 358 to 1,419 s each on 32 vCPUs (AMD EPYC, Intel Xeon).", "r²SCAN+rVV10 single point in our DFT code, with a search for lower electronic states, 25 runs (256 atoms): 339 to 1,773 s each on 16 vCPUs (AMD EPYC, AMD EPYC 9755, Intel Xeon, Intel Xeon 6975P-C, Intel Xeon Platinum 8124M).", "rev-vdW-DF2 single point in our DFT code, with a search for lower electronic states, 7 runs (256 atoms): 260 to 863 s each on 16 vCPUs (AMD EPYC, AMD EPYC 9755, Intel Xeon, Intel Xeon Platinum 8124M).", "RPBE single point in our DFT code, with a search for lower electronic states, 7 runs (256 atoms): 226 to 745 s each on 16 vCPUs (AMD EPYC, Intel Xeon).", "HSE06-D3(BJ) single point in our DFT code, with a search for lower electronic states, 5 runs (256 atoms): 36 to 48 s each on one H100.", "a run of our DFT code that needed more memory, 7 runs (256 atoms): 331 to 1,150 s each on 60 vCPUs (AMD EPYC).", "r²SCAN+rVV10 single point in our DFT code, with a search for lower electronic states, 7 runs (256 atoms): 697 to 1,046 s each on 32 vCPUs (AMD EPYC).", "HSE06-D3(BJ) single point in our DFT code, with a search for lower electronic states, 2 runs (256 atoms): 797 to 1,432 s each on 32 vCPUs (AMD EPYC, Intel Xeon)."]}